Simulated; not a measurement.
{"formula": "Hf", "space_group": "P6_3/mmc", "property": "relaxed structure and ground state", "method": {"name": "B3LYP", "program": "dft", "in_general": "The crystal is relaxed with density functional theory in a plane-wave PAW code, using B3LYP, a hybrid functional that was fitted to molecules, with a fifth of exact exchange, with spin. DFT starts from a learned potential's guess (PET-MAD or PET-OMat) where that lies near the starting structure, and from the starting structure too where the guess goes far. A few collinear magnetic orders are tried wherever a moment survives, and the relaxation keeps the starting symmetry unless such an order lowers it. All this is at 0 K, for perfectly ordered crystals, without zero-point energy, spin–orbit coupling, a Hubbard U or long-range dispersion forces. Here r²SCAN relaxes each crystal first and searches its magnetic orders. B3LYP then relaxes it again on a coarser k-mesh, and its energy is corrected to the usual mesh by the change that r²SCAN shows between the two. In HSE06, where we tested it, that leaves an error of about 2 meV per atom in an insulator, and up to 20 in a metal. Where both functionals give a crystal no moments and a gap of over 0.15 eV, and r²SCAN shows that the coarser mesh displaces its structure, that is corrected in the same way."}, "notes": ["B3LYP began from r²SCAN's result, and ran on a coarser k-mesh. Its energy is corrected to the usual mesh by the change that r²SCAN shows between the two, which in a metal leaves it uncertain by 5 to 20 meV per atom."], "values": {"volume_Å3_per_atom": 23.11, "density_g_per_cm3": 12.82, "formation_energy_eV_per_atom": 0.0, "band_gap_eV": 0.0, "magnetic_order": "none"}, "structure": {"cell": {"a": 3.232, "c": 5.111}, "sites": [["Hf", "2c", "1/3", "2/3", 0.25]], "relaxed_in": "B3LYP", "starting_structure": "a measured one from the Crystallography Open Database", "before_relaxation": {"space_group": "P6_3/mmc", "cell": {"a": 3.196, "c": 5.051}, "sites": [["Hf", "2c", "1/3", "2/3", 0.25]]}}, "measured": ["Measured at an unlisted temperature: a = 3.196 Å and c = 5.051 Å (Russell, Journal of Applied Physics 24, 232, 1953; COD 1539076). The relaxed volume is 3.5% larger."], "notes_on_the_results": {"notes": ["Relaxed Hf: space group P6_3/mmc, 2 atoms in the primitive cell, 23.11 Å³ per atom, 12.82 g/cm³", "Neighbours: Hf has 12 Hf (6 at 3.16 and 6 at 3.23 Å) [anticuboctahedron].", "Formation energy: 0.000 eV per atom, from hcp Hf (space group P6_3/mmc).", "Magnetism: no moments. No lower state with moments came from a search in r²SCAN.", "r²SCAN had relaxed the crystal to 22.36 Å³ per atom.", "Band gap (B3LYP): none, so it is a metal."]}, "run_times": {"this_calculation": ["r²SCAN single point, 5 runs (2 atoms): from 2 s (1,152 k-points) to 21 s (1,521 k-points, spin-polarised, light settings) on 4 vCPUs (AMD EPYC), summing to 39 s.", "r²SCAN relaxation, 2 runs (2 atoms): 34 s (2,560 k-points, 5 steps) and 43 s (5,733 k-points, 4 steps) on 4 vCPUs.", "B3LYP relaxation (2 atoms, 1,152 k-points, 5 steps): 3.3 min on 16 vCPUs (AMD EPYC).", "Together these used 61 vCPU-minutes."]}}